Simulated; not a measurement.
{"formula": "BaMnS2", "space_group": "Cmcm", "property": "relaxed structure and formation energy", "method": {"name": "r²SCAN+rVV10", "program": "dft", "known_error": "On compounds with a large volume per atom in our tests, it missed measured formation enthalpies by 0.06 eV per atom and volumes by 1.7% on average. Its competing phases and elements may have used any of our builds. Put on one zero, their energies agreed within 0.13 meV per atom in nine of ten, but about one magnetic run in fifty ended in another state."}, "notes": ["A learned potential took the relaxation's first steps, and DFT finished it. No distortion of lower symmetry was looked for, except any that an order of spins or orbitals brings, so the crystal may be unstable against one.", "The hull is built from a list of measured and predicted phases of these elements, in the same method. Most of those were relaxed by a learned potential and then loosely by DFT, which in a few left the potential's cell as it was.", "In our tests the cohesive energies of 22 transition metals missed by 0.4 eV per atom on average, and a compound carries its elements' errors in proportion.", "A label such as S1 counts that element's sites, in the structure's order.", "The formation energy is relative to bcc Ba, antiferromagnetic δ-Mn (lower in r²SCAN+rVV10 than its usual form) and orthorhombic S₈.", "A non-collinear magnetic order, of which none was calculated, may be lower.", "Its gap is called direct or indirect in the zone of the magnetic cell, which is 4 times as large as the crystal's primitive cell and folds its bands.", "Without a U, the gap in r²SCAN+rVV10 of a compound with moments on an open d shell can be several times too narrow.", "r²SCAN+rVV10 can choose the wrong magnetic order, or give one to a crystal that really has none."], "caution": "Some of these results are doubtful; see the notes after them.", "values": {"formation_energy_eV_per_atom": -1.825, "energy_above_hull_meV_per_atom": 0, "cohesive_energy_eV_per_atom": 4.78, "band_gap_eV": 1.95, "gap_is_direct": true, "least_direct_gap_eV": 1.95, "density_g_per_cm3": 4.27, "volume_Å3_per_atom": 24.93, "magnetic_order": "antiferromagnetic", "kind_of_order_is_decided_in_this_method": true, "net_moment_μB_per_formula_unit": 0.0, "dimensions_of_bonding": 3, "is_polar": false, "nearest_neighbours_Å": {"Mn–S": 2.35, "Ba–S": 3.19}, "neighbours": {"Ba": "8 S (2 at 3.19, 4 at 3.20 and 2 at 3.64 Å)", "Mn": "4 S (2 at 2.35 and 2 at 2.39 Å) [MnS₄ tetrahedron, angles 96 to 118°]", "S1": "2 Mn at 2.35 Å (180° apart) and 4 Ba at 3.20 Å", "S2": "2 Mn at 2.39 Å (118° apart) and 4 Ba (2 at 3.19 and 2 at 3.64 Å)"}, "shortest_distances_of_other_pairs_Å": {"Ba–Mn": 3.68}, "lowest_mixture_of_other_formulas": [{"formula": "Ba2MnS3", "space_group": "Pnma", "share_of_atoms": 0.75, "formation_energy_eV_per_atom": -2.046, "structure_is_from": "the Materials Project"}, {"formula": "MnS", "space_group": "F-43m", "share_of_atoms": 0.25, "formation_energy_eV_per_atom": -1.103, "structure_is_from": "the Materials Project"}], "energy_above_that_mixture_meV_per_atom": -14}, "measured": ["Measured on BaMnS2 (SrZnO2 type, Pnma): density 4.11 g/cm³ (pycnometry).", "Measured on BaMnS2 (SrZnO2 type, Pnma): density 4.19 g/cm³ (X-ray diffraction)."], "structure": {"cell": {"a": 4.102, "b": 13.968, "c": 6.96}, "sites": [["Ba", "4c", 0, 0.3761, 0.25], ["Mn", "4c", 0, 0.1127, 0.25], ["S", "4a", 0, 0, 0], ["S", "4c", 0, 0.701, 0.25]], "relaxed_in": "r²SCAN+rVV10", "before_relaxation": {"source": "a calculated one from the Materials Project", "space_group": "Pnma", "cell": {"a": 7.19, "b": 4.155, "c": 14.047}, "sites": [["Ba", "4c", 0.2075, 0.25, 0.1285], ["Mn", "4c", 0.2689, 0.25, 0.8639], ["S", "4c", 0.0315, 0.25, 0.7414], ["S", "4c", 0.2619, 0.25, 0.4529]]}}, "notes_on_the_results": {"notes": ["The crystal's relaxation began in space group Pnma with 16 atoms in the primitive cell, and ended within 0.03 Å of the higher symmetry of space group Cmcm.", "Through its 8 S, Ba shares faces with 2 Ba, edges with 6 Ba and 7 Mn, and corners with 6 Ba and 2 Mn. Through its 4 S, Mn shares edges with 7 Ba, and corners with 2 Ba and 4 Mn (Mn–S–Mn 118 to 180°).", "The MnS in the mixture lies 13 meV per atom below its usual form, which is in space group Fm-3m (COD 9008675).", "Another structure of this formula, one from the Materials Project in space group Pnma, is level with the crystal, and has nearly the same volume."]}, "run_times": {"relaxation_and_ground_state": ["r²SCAN+rVV10 single point, 9 runs (16 atoms, spin-polarised): from 11 s (24 k-points) to 25 s (24 k-points, light settings) on 4 vCPUs (AMD EPYC), summing to 2.2 min.", "r²SCAN+rVV10 single point, 14 runs (spin-polarised): from 8 s (32 atoms, 18 k-points, light settings) to 18 s (16 atoms, 112 k-points, light settings) on 16 vCPUs (AMD EPYC), summing to 2.7 min.", "r²SCAN+rVV10 relaxation, 6 runs (spin-polarised): from 9 s (16 atoms, 24 k-points, 5 steps) to 32 s (32 atoms, 18 k-points, 6 steps) on 16 vCPUs (AMD EPYC), summing to 2.0 min.", "r²SCAN+rVV10 single point with band energies, 2 runs (32 atoms, 48 k-points, spin-polarised): 24 s (bands at 5 k-points) and 44 s (bands at 46 k-points) on 16 vCPUs (AMD EPYC).", "Together these used 1.7 vCPU-hours."]}}